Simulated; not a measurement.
{"formula": "CuSCN", "space_group": "R3m", "property": "spontaneous polarisation and its reversal", "method": {"name": "r²SCAN, with a search for a non-polar structure from which the Berry phase could be followed, at 0 K", "program": "The DFT code, with our own scripts for that search", "known_error": "The search can miss a real ferroelectric, as in our tests it did NaNO₂, which reverses by turning its groups."}, "notes": ["The remaining notes are on the crystal's structure and ground state.", "r²SCAN puts Cu's and Ag's filled d levels too high, so such a compound's gap is typically 0.6 to 1.1 eV too narrow, and can close."], "values": {"spontaneous_polarisation_μC_per_cm2": null, "switching_barrier_upper_bound_meV_per_atom": null, "polar_well_depth_upper_bound_meV_per_atom": null, "ideal_switching_field_upper_bound_MV_per_cm": null}, "structure": {"cell": {"a": 3.788, "c": 16.377}, "sites": [["Cu", "3a", 0, 0, 0], ["C", "3a", 0, 0, 0.1862], ["N", "3a", 0, 0, 0.115], ["S", "3a", 0, 0, 0.2876]], "relaxed_in": "r²SCAN", "starting_structure": "a calculated one from the Materials Project"}, "ground_state": {"method": "r²SCAN", "program": "dft", "energy_above_hull_meV_per_atom": 286, "magnetic_order": "none"}, "notes_on_the_results": {"notes": ["No polarisation is given. It would be the change from a non-polar structure that lies halfway between the crystal and a copy with its whole polarisation reversed. No such structure was found in the crystal's own cell that the atoms could reach by moving directly, without colliding. A non-polar structure that leads to no such copy may still lie nearby. Each atom is taken straight to a nearby place of its kind in the reversed copy, so routes on which a group turns far, and most on which layers slide, aren't tried."]}}